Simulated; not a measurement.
{"material": "amorphous SiO₂/largely crystalline HfO₂ with an oxide layer of 50% Ag and 50% Sr, at 10.9×10¹⁴ cations/cm²", "family": "thinner and thicker dipole layers between amorphous silica and largely crystalline hafnia", "design": {"dopant": "Ag", "codopant": "Sr", "share": 50, "cations": 12}, "added_cations_1e14_per_cm2": {"Ag": 5.44, "Sr": 5.44}, "method": "Learned potentials made this structure. NEP89 quenched the two films, and PET-MAD relaxed them, and then, with every mass set to 25 u, melted the middle of the stack at 5000 K, held it at 3200 K for 4.5 ps, cooled it to 1400 K in 9 ps and then to 100 K, and relaxed it. r²SCAN at 500 eV (PAW, Γ point, dipole correction) then relaxed it for up to 12 steps, towards 0.12 eV/Å. Atoms tagged 0 stayed where the potentials put them, and those tagged 2 moved as one body. The undoped stacks' and crystalline oxides' values were calculated beforehand in the DFT code, with the same PAW files. A threshold shift is the vacuum step of a blank, which is the same stack with a layer of HfO₂, less this stack's. The blank's layer has as many cations as this one. What HSE06 adds to the blank is taken from a blank with eight. No cell was tested for whether bonds still join the silica to the hafnia.", "check_against_measurements": "At this dose the method failed its check. With La, Al and Y, mean shifts from the blank were 0.37 V off, where predicting no shift gives 0.29, though the three came out in the measured order. From the stack with no layer, which wasn't the check's zero, they were 0.20 V off. The measured values were interpolated or scaled from other doses, and the other elements and quantities are unchecked at this one. No measured shift was compared for Ag. Measured with Sr alone, in other stacks: the most negative of five caps of unknown dose (Kirsch et al., Applied Physics Letters, 2008), whose shifts were 0.25 to 0.6 V in size (Sivasubramani et al., VLSI Symposium 2007).", "limits": "There is no silicon channel, gate metal or fixed charge, and the layer was put at the interface by hand. The potentials have no explicit long-range electrostatics. PET-MAD's energies favour large dipoles more than r²SCAN's do, so it probably exaggerates differences between layers. The slab's free faces can set its gap. The melt's height is fixed by an assumed volume for each oxide, which the added thickness mostly repeats.", "note": "This is one small glass. Its step scatters from glass to glass by 0.6 to 1.2 V, depending on the layer, so only the mean of many is a prediction. A state's shares are as the DFT code divides it among the atoms, and another division would give other shares.", "zero_of_the_shifts": "The blank only adds HfO₂ to HfO₂, which should shift nothing, yet its vacuum step lies 0.41 ± 0.05 V from that of the stack with no layer, for an unknown cause. So the zero of these shifts is unsure by about that much, and those from the blank were mostly more negative than the measured ones.", "threshold_shift_of_all_cells_V": {"mean": -1.502, "standard_error": 0.084, "cells": 121, "mean_from_the_stack_with_no_layer": -1.075}, "r2SCAN": {"vacuum_step_hafnia_less_silica_eV": 0.835, "slab_gap_eV": 2.375, "highest_filled_state_shares": {"Si": 0.0, "O": 0.48, "Hf": 0.04, "Ag": 0.48, "Sr": 0.0}, "lowest_empty_state_shares": {"Si": 0.09, "O": 0.52, "Hf": 0.01, "Ag": 0.34, "Sr": 0.05}, "threshold_shift_V": -2.597, "largest_force_left_eV_per_angstrom": 0.432, "dopants": {"Ag": {"effective_coordination_number": 3.36, "oxygen_bond_angstrom": 2.323, "share_of_its_oxygens_on_Si": 0.58, "share_of_its_oxygens_on_Hf": 0.58}, "Sr": {"effective_coordination_number": 4.76, "oxygen_bond_angstrom": 2.489, "share_of_its_oxygens_on_Si": 0.57, "share_of_its_oxygens_on_Hf": 0.54}}, "Si_O_Si_bridges": 40, "oxygens_on_one_Si": 16, "O_O_bonds": 0}, "structure_from_the_learned_potentials": {"cell_angstrom": [10.5, 10.5, 30.0], "elements": "Si O O Si O O O O O O O O O O Si O O O O Si O Si O Si O O O Si O O Si O Si Si O O O O O Si O O Si Si Si Si Si O O O O O O Si Si O O O Si Si Si Si O O O O O O Si Si O O O O Hf O O Hf Hf O O Hf O O O O O Hf Hf O O Hf Hf O O Hf O O O O O Hf O O O Hf Hf Hf O O Hf O O O Hf O O O O O O O O Hf O Hf Hf Hf Hf O O O O O O O O Hf Hf Hf Hf O O O O O O O Ag Sr Sr Ag O Ag O Sr O Sr O Sr Ag O Ag Ag Sr", "tags": "100111110011010010000000101011011001100100010100000110010011110011111001221221222221111112221121211121212221121212221122112211212111221212221111111111111111111111111", "positions_angstrom": [[5.439, 5.108, 9.955], [6.033, 1.217, 6.365], [3.886, 8.082, 8.681], [3.725, 3.684, 14.669], [0.473, 1.799, 11.668], [1.076, 8.341, 12.624], [0.111, 0.607, 9.316], [6.858, 4.402, 10.304], [4.447, 2.524, 8.091], [1.002, 2.716, 5.328], [5.147, 3.084, 14.061], [6.498, 10.434, 12.432], [8.086, 0.843, 8.051], [1.996, 10.148, 10.973], [3.244, 1.565, 8.621], [6.092, 9.52, 7.897], [0.724, 5.5, 12.329], [9.304, 9.105, 8.1], [6.905, 5.936, 6.093], [1.547, 9.244, 5.932], [5.449, 5.414, 8.344], [9.769, 4.477, 8.56], [0.288, 3.91, 7.46], [2.596, 6.413, 6.055], [8.892, 0.396, 13.109], [10.462, 9.365, 5.653], [8.449, 10.219, 10.499], [6.982, 0.121, 7.067], [3.834, 3.066, 16.197], [4.309, 4.204, 10.597], [2.14, 1.703, 5.943], [9.053, 4.264, 11.698], [4.942, 7.93, 11.332], [4.805, 9.402, 8.868], [7.857, 9.764, 5.999], [8.935, 3.264, 9.268], [1.442, 7.877, 9.822], [8.753, 5.523, 7.87], [1.642, 5.239, 5.457], [8.217, 3.677, 15.737], [5.622, 3.816, 6.192], [9.032, 7.354, 6.036], [8.516, 5.862, 6.306], [7.845, 0.528, 11.826], [4.952, 2.414, 6.541], [1.167, 0.999, 10.537], [9.152, 8.893, 6.464], [4.192, 6.049, 6.035], [2.104, 0.169, 5.391], [2.278, 7.878, 5.35], [9.487, 4.816, 5.445], [2.565, 1.841, 10.053], [3.326, 7.882, 11.53], [5.515, 5.344, 6.708], [2.284, 7.912, 8.432], [5.286, 9.261, 10.411], [2.138, 6.531, 7.61], [2.01, 1.713, 7.579], [9.142, 0.002, 9.02], [1.841, 8.559, 11.26], [9.991, 5.608, 11.294], [8.098, 3.463, 10.654], [3.814, 0.082, 8.459], [1.738, 9.137, 7.535], [10.5, 5.286, 9.757], [7.596, 2.071, 11.326], [5.558, 6.638, 10.582], [8.83, 2.503, 14.699], [8.673, 0.843, 14.722], [0.465, 4.179, 5.87], [3.65, 2.209, 5.593], [5.416, 7.956, 12.858], [7.393, 10.201, 24.606], [2.145, 3.19, 24.623], [9.753, 8.093, 20.024], [2.146, 10.195, 24.611], [4.589, 6.687, 24.672], [5.16, 8.287, 20.274], [6.018, 3.19, 23.132], [9.833, 3.194, 24.669], [7.393, 3.198, 24.599], [0.773, 10.196, 23.139], [9.834, 6.698, 24.663], [6.098, 6.614, 20.962], [0.878, 10.143, 21.064], [7.971, 5.108, 15.086], [6.5, 1.468, 19.058], [5.391, 1.663, 15.686], [7.99, 2.811, 18.395], [2.145, 6.698, 24.622], [4.589, 3.185, 24.667], [0.775, 3.197, 23.148], [7.45, 5.098, 20.476], [8.625, 3.502, 20.099], [10.158, 4.945, 22.854], [3.691, 9.42, 17.026], [2.181, 8.443, 22.659], [3.509, 2.434, 19.781], [6.325, 8.511, 18.633], [9.834, 0.099, 15.524], [7.43, 8.445, 22.654], [2.198, 8.609, 20.429], [10.156, 8.446, 22.848], [0.764, 7.125, 20.959], [2.184, 4.948, 22.666], [8.688, 8.446, 24.236], [3.437, 1.438, 24.244], [7.522, 10.108, 19.028], [5.814, 3.285, 21.061], [7.431, 4.953, 22.65], [5.068, 1.466, 20.494], [4.588, 10.188, 24.67], [7.486, 8.246, 14.927], [9.834, 10.196, 24.662], [8.684, 1.445, 24.233], [7.428, 1.446, 22.648], [1.056, 0.988, 18.562], [3.477, 10.376, 20.564], [10.157, 1.449, 22.849], [4.902, 1.439, 22.848], [6.03, 10.092, 20.875], [3.564, 7.171, 20.783], [4.907, 4.942, 22.857], [3.437, 8.437, 24.245], [8.627, 6.501, 19.693], [0.054, 10.183, 17.525], [8.685, 4.945, 24.236], [1.831, 1.394, 20.362], [6.019, 10.191, 23.137], [0.99, 3.021, 21.042], [9.171, 3.779, 17.035], [4.569, 8.408, 15.552], [2.181, 1.45, 22.66], [4.905, 8.439, 22.854], [8.685, 9.701, 20.519], [7.395, 6.697, 24.616], [6.728, 4.655, 18.642], [0.776, 6.696, 23.145], [6.024, 6.692, 23.142], [3.44, 4.939, 24.25], [5.989, 9.296, 14.284], [4.777, 0.516, 17.177], [1.828, 9.716, 16.365], [8.827, 0.952, 18.049], [4.578, 0.397, 14.35], [8.965, 8.857, 18.042], [0.822, 8.682, 18.833], [9.098, 6.924, 11.405], [2.513, 4.908, 11.34], [9.324, 8.246, 13.383], [4.434, 1.763, 12.213], [4.938, 4.09, 17.719], [3.636, 8.513, 18.74], [5.927, 5.654, 14.584], [3.676, 5.282, 14.567], [2.932, 7.407, 14.01], [2.536, 2.851, 13.918], [7.679, 6.906, 17.217], [7.125, 0.513, 15.123], [3.423, 4.762, 20.692], [9.163, 1.463, 20.82], [6.909, 2.909, 16.404], [2.107, 1.022, 15.149], [7.913, 7.408, 9.586], [0.258, 3.316, 13.351]]}, "structure_after_r2SCAN": {"cell_angstrom": [10.5, 10.5, 30.0], "elements": "Si O O Si O O O O O O O O O O Si O O O O Si O Si O Si O O O Si O O Si O Si Si O O O O O Si O O Si Si Si Si Si O O O O O O Si Si O O O Si Si Si Si O O O O O O Si Si O O O O Hf O O Hf Hf O O Hf O O O O O Hf Hf O O Hf Hf O O Hf O O O O O Hf O O O Hf Hf Hf O O Hf O O O Hf O O O O O O O O Hf O Hf Hf Hf Hf O O O O O O O O Hf Hf Hf Hf O O O O O O O Ag Sr Sr Ag O Ag O Sr O Sr O Sr Ag O Ag Ag Sr", "tags": "100111110011010010000000101011011001100100010100000110010011110011111001221221222221111112221121211121212221121212221122112211212111221212221111111111111111111111111", "positions_angstrom": [[5.456, 5.189, 9.972], [6.033, 1.217, 6.365], [3.886, 8.082, 8.681], [3.985, 4.129, 14.396], [0.502, 1.906, 11.61], [1.055, 8.353, 12.654], [0.126, 0.654, 9.283], [6.858, 4.447, 10.31], [4.447, 2.524, 8.091], [1.002, 2.716, 5.328], [5.456, 3.619, 13.796], [6.561, 10.538, 12.337], [8.086, 0.843, 8.051], [1.93, 10.147, 10.954], [3.244, 1.565, 8.621], [6.092, 9.52, 7.897], [0.646, 5.632, 12.311], [9.304, 9.105, 8.1], [6.905, 5.936, 6.093], [1.547, 9.244, 5.932], [5.449, 5.414, 8.344], [9.769, 4.477, 8.56], [0.288, 3.91, 7.46], [2.596, 6.413, 6.055], [9.002, 0.518, 12.967], [10.462, 9.365, 5.653], [8.478, 10.217, 10.438], [6.982, 0.121, 7.067], [4.148, 3.565, 15.934], [4.306, 4.31, 10.61], [2.14, 1.703, 5.943], [9.089, 4.254, 11.642], [4.954, 8.019, 11.398], [4.805, 9.402, 8.868], [7.857, 9.764, 5.999], [8.912, 3.274, 9.224], [1.476, 7.86, 9.84], [8.753, 5.523, 7.87], [1.642, 5.239, 5.457], [8.512, 4.058, 15.258], [5.622, 3.816, 6.192], [9.032, 7.354, 6.036], [8.516, 5.862, 6.306], [7.93, 0.565, 11.75], [4.952, 2.414, 6.541], [1.18, 1.029, 10.53], [9.152, 8.893, 6.464], [4.192, 6.049, 6.035], [2.104, 0.169, 5.391], [2.278, 7.878, 5.35], [9.487, 4.816, 5.445], [2.595, 1.844, 10.051], [3.342, 7.979, 11.593], [5.515, 5.344, 6.708], [2.284, 7.912, 8.432], [5.3, 9.293, 10.4], [2.138, 6.531, 7.61], [2.01, 1.713, 7.579], [9.174, 0.022, 8.993], [1.822, 8.568, 11.296], [9.97, 5.608, 11.218], [8.104, 3.49, 10.621], [3.814, 0.082, 8.459], [1.738, 9.137, 7.535], [10.546, 5.274, 9.718], [7.575, 2.085, 11.205], [5.564, 6.704, 10.641], [8.916, 2.784, 14.259], [8.892, 1.127, 14.498], [0.465, 4.179, 5.87], [3.65, 2.209, 5.593], [5.469, 8.164, 12.903], [8.046, 10.742, 24.24], [2.798, 3.731, 24.258], [10.282, 8.505, 19.683], [2.798, 10.736, 24.246], [5.241, 7.228, 24.307], [5.704, 8.866, 20.026], [6.67, 3.732, 22.766], [10.485, 3.735, 24.304], [8.045, 3.739, 24.234], [1.425, 10.737, 22.774], [10.487, 7.238, 24.298], [6.741, 7.205, 20.598], [1.539, 10.693, 20.68], [8.345, 5.459, 14.51], [7.13, 1.996, 18.651], [5.704, 2.162, 15.462], [8.577, 3.345, 17.993], [2.798, 7.238, 24.256], [5.241, 3.726, 24.302], [1.427, 3.738, 22.783], [7.935, 5.555, 20.135], [9.278, 4.111, 19.62], [10.81, 5.486, 22.488], [3.814, 10.194, 16.982], [2.834, 8.984, 22.294], [4.185, 3.0, 19.436], [6.85, 9.132, 18.379], [10.17, 0.654, 15.323], [8.082, 8.986, 22.289], [2.745, 9.068, 20.102], [10.809, 8.988, 22.482], [1.371, 7.557, 20.592], [2.837, 5.489, 22.301], [9.34, 8.987, 23.871], [4.09, 1.979, 23.879], [8.133, 10.642, 18.77], [6.574, 3.809, 20.682], [8.084, 5.494, 22.285], [5.745, 2.022, 20.144], [5.241, 10.729, 24.304], [7.649, 8.484, 14.804], [10.487, 10.737, 24.297], [9.337, 1.986, 23.868], [8.081, 1.987, 22.282], [2.163, 1.052, 18.034], [4.177, 10.912, 20.259], [10.809, 1.99, 22.484], [5.554, 1.98, 22.483], [6.718, 10.677, 20.542], [4.153, 7.67, 20.48], [5.559, 5.483, 22.492], [4.09, 8.978, 23.88], [9.158, 6.954, 19.305], [0.54, 10.591, 17.183], [9.337, 5.486, 23.871], [2.56, 1.843, 19.967], [6.672, 10.732, 22.772], [1.673, 3.502, 20.579], [9.636, 4.166, 16.422], [4.758, 9.071, 15.574], [2.834, 1.991, 22.294], [5.558, 8.98, 22.489], [9.364, 10.188, 20.182], [8.047, 7.238, 24.25], [7.246, 5.148, 18.255], [1.428, 7.237, 22.78], [6.676, 7.233, 22.777], [4.093, 5.48, 23.884], [6.183, 9.633, 14.244], [5.093, 1.161, 17.011], [2.074, 9.92, 15.88], [9.589, 1.502, 17.882], [4.872, 0.907, 14.167], [9.461, 9.325, 17.705], [1.332, 9.061, 18.487], [9.031, 6.893, 11.283], [2.574, 5.186, 11.436], [9.424, 7.588, 13.516], [4.747, 2.154, 12.018], [5.34, 4.477, 17.538], [4.123, 9.041, 18.49], [6.186, 6.042, 14.046], [3.754, 5.707, 14.245], [3.001, 7.963, 14.266], [2.892, 3.16, 13.621], [7.914, 7.426, 17.093], [7.389, 0.795, 15.057], [3.443, 5.347, 20.113], [9.807, 2.073, 20.454], [7.264, 3.41, 16.098], [2.458, 1.197, 14.624], [7.821, 7.592, 9.614], [0.554, 3.442, 13.296]]}, "run_times": ["melt and quench of 2 cells with the learned potential PET-MAD, 64 runs (165 atoms): 2,866 to 7,043 s each on 4 vCPUs (AMD EPYC, Intel Xeon).", "r²SCAN relaxation, 124 runs (165 atoms): 115 to 1,288 s each on 16 vCPUs (AMD EPYC, Intel Xeon).", "HSE06 single point, 4 runs (165 atoms): 513 to 999 s each on 16 vCPUs (AMD EPYC, Intel Xeon)."]}